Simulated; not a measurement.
{"step": "Si2Cl6* → SiCl2SiCl3* + Cl*", "covered_by": "Ir*, 30 in the cell, or 19.1 a nm²", "face": "IrSi(011)", "about": "Part of a network of reactions for the thermal atomic layer deposition of IrSi on itself. The slab was cut from the crystal at rev-vdW-DF2's lattice (a = 5.556, b = 3.295, c = 6.265 Å), and is 7.4 Å thick, with its lowest 50% of atoms held and Si outermost. In rev-vdW-DF2 it had the lowest surface energy, by only 1 to 3%, of 38 endings of 9 low-index faces that aren't polar, each in its smallest cell, at chemical potentials midway between those of the film's equilibria with its two neighbouring solids. In rev-vdW-DF2's tests of this slab with Cl, CO and an adatom, a finer k-mesh than the energies' moved an energy of adsorption by up to 0.03 eV (1.6%), and more held layers by 0.07 eV (4.1%), where the percentages are of those energies' mean size.", "method": "Plane-wave PAW DFT in our DFT code. rev-vdW-DF2 made the structures and vibrations, from starts that learned potentials proposed, and r²SCAN+rVV10, optB88-vdW and RPBE are single points on those structures. optB88-vdW is close kin to rev-vdW-DF2, so their agreement shows little. RPBE has no dispersion, so it binds large fragments too weakly, to the slab and to each other. A star marks what is adsorbed. Energies are electronic, with no zero-point energy unless they say so. PET-MAD ran with D3 dispersion. The slab is Ir48Si48, with its lowest 48 atoms held, in a cell of 1.57 nm² by 30 Å, with a dipole correction. Its k-mesh is 2×2 shifted for structures and 2×2 shifted for energies, which are extrapolated from a Gaussian smearing of 0.2 eV. Each energy had a search for lower electronic states. rev-vdW-DF2's also tested for a magnet, and the other methods have spin only where it found one. In a bond or a structure the slab's atoms are marked (s) and the layer's (l), and z is from the slab's highest atom under the layer alone. Atoms count as bonded within 1.22 times the sum of their covalent radii plus 0.1 Å, and hollows of different stacking aren't told apart. Wavenumbers are with the slab held still, so by the reduced mass the stretch of a bond to one of its atoms is too low, by up to about half where that atom is much the lighter. The layer is held still too, so the stretch of a heavy atom's bond to one of its light atoms can be several times too low. The layer serves as the surface. Its atoms stay near their places in the lowest arrangement found in which all touch the slab, and none of the slab's moves by over about 1.8 Å. Each energy is taken against that layer alone. Whatever the equation names is added to the whole layer. Whether such a layer would form, or last at a process's temperature, isn't tested here. Each reactant and product is at its lowest found, in a cell of its own with the whole layer. But Si2Cl6* was sought by landing the free molecule, so a lower form may lie behind a barrier. A path may pass through such a form, and the values still count from the given one.", "the_layer_alone_in_rev-vdW-DF2": {"copies_by_their_bonds": {"Ir to 1 Si": 10, "Ir to 1 Ir and 2 Si": 6, "no bond to the slab": 4, "Ir to 1 Ir": 2, "Ir to 1 Ir and 1 Si": 2, "Ir to 2 Ir and 1 Si": 2, "Ir to 4 Ir and 2 Si": 2, "Ir to 4 Ir and 3 Si": 2}, "contacts_of_bonding_length_between_copies": {"Ir–Ir": 92}}, "search": "The learned potential PET-MAD began 18 scans and 40 guesses with the bonds half made, and refined the lowest. DFT tried 3 of its lowest paths, and a lower one may exist. Moves between sites are taken to be faster than the step.", "known_errors": ["Against 15 barriers of small molecules on Ru, Rh, Ir and NiAl, derived from measurements (three are those of functionals that match molecular beams, one of them RPBE), the mean absolute error was 0.41 eV (46% of the mean size) in rev-vdW-DF2, 0.50 (55%) in r²SCAN+rVV10, 0.35 (39%) in optB88-vdW and 0.16 (18%) in RPBE. On average rev-vdW-DF2 put the 7 from the gas 0.56 eV (77%) too low, the 5 splittings on the surface 0.29 eV (31%) too low and the 3 recombinations 0.28 eV (22%) too high. In rev-vdW-DF2, 29 differences between them of over 0.2 eV (0.87 on average) were 58% off, and 86% had the right sign. So rev-vdW-DF2 missed our pass mark (0.2 eV and 25%, with differences under 50% off and 85% right in sign). RPBE met it. Trends between faces are barely tested. No measured case had a halogen, a precursor or a large ligand, or was on Mo or a silicide.", "That check is of clean faces. Among spectators only two values were checked, water's binding among O on Ru and CO's barrier to burning among O on Rh (with 0.44 of a layer, against the measured 0.5), and the mean absolute error was 0.18 eV (20% of the mean size) in rev-vdW-DF2, 0.33 (37%) in r²SCAN+rVV10, 0.18 (21%) in optB88-vdW and 0.27 (30%) in RPBE. These are too few for a pass.", "A lower arrangement may exist. A fragment that is no step's reactant has seldom had such a start.", "Of 161 random states and tops on covered faces, a search twice as long from another seed found one lower by over 0.1 eV for 29 (18%), by 1.12 eV at most, and only a higher one for 25. It found one for 1 of the 2 that had none.", "In 14 random cases with no spin in the narrower cells, VASP's r²SCAN+rVV10 gave the saddles' heights over their two ends within 0.008 eV of this program's on average (1.0% of their mean size), and 0.04 eV at worst."], "outcome": "The top is a saddle that was converged on DFT's forces, with a negative curvature along its mode. DFT relaxations from its two sides gave the structures before and after it. Those could stop at 0.05 eV/Å, so either may be a shelf and no true minimum. The saddle's mode hardly changes the reacting Si–Cl distance, so it's mainly another motion, such as a turn, a slide or an approach to the slab.", "top_above_the_reactants_eV": {"covered": {"rev-vdW-DF2": 0.13, "r²SCAN+rVV10": 0.1, "optB88-vdW": 0.12, "RPBE": 0.36, "range": "0.26 eV, 146% of their mean size (0.03 eV without RPBE)"}, "clean": {"rev-vdW-DF2": 0.68, "r²SCAN+rVV10": 0.74, "optB88-vdW": 0.72, "RPBE": 1.11}}, "top_above_the_free_molecule_eV": {"covered": {"rev-vdW-DF2": -0.73, "r²SCAN+rVV10": -1.03, "optB88-vdW": -0.78, "RPBE": 0.98, "range": "2.01 eV, 228% of their mean size (0.30 eV without RPBE)", "signs": "differ, but only by RPBE's"}, "clean": {"rev-vdW-DF2": 0.12, "r²SCAN+rVV10": 0.08, "optB88-vdW": 0.0, "RPBE": 1.51}}, "rise_of_the_top_from_the_clean_face_eV": {"rev-vdW-DF2": -0.85, "r²SCAN+rVV10": -1.11, "optB88-vdW": -0.78, "RPBE": -0.53, "range": "0.58 eV, 71% of their mean size (0.33 eV without RPBE)", "signs": "agree"}, "rates": {"about": "By transition-state theory, at kT/h over the highest in free energy of the top and the two sides, with no tunnelling, diffusion or count of equivalent paths. Where two fragments meet, a constant is per site, and is to be multiplied by both coverages. The adsorbate's atoms vibrate harmonically on a rigid slab, with imaginary modes and those under 50 cm⁻¹ raised to that, which understates the entropy of what is loosely bound. They leave out the layer's own vibrations and the entropy of its arrangements. The products apart have no energy here, so no rise to them is counted.", "°C": [200, 300, 400], "forward": {"rev-vdW-DF2_zero_point_change_to_the_top_eV": -0.01, "rev-vdW-DF2_prefactor_over_the_top_at_300_°C_per_s": "1.1e+12", "log10_rate_constant_per_s": {"rev-vdW-DF2": [10.8, 11.0, 11.2], "r²SCAN+rVV10": [11.1, 11.3, 11.4], "optB88-vdW": [10.9, 11.1, 11.3], "RPBE": [8.3, 9.0, 9.5], "range": [2.8, 2.3, 1.9], "range_without_RPBE": [0.3, 0.3, 0.2]}}, "from_the_gas": {"about": "Of an ideal gas that is trapped at every collision, and then either leaves or takes this step, on 15 sites a nm².", "collisions_per_site_and_s_at_10_Pa": [4900.0, 4500.0, 4100.0], "log10_chance_per_collision": {"rev-vdW-DF2": [0.0, -0.1, -0.3], "r²SCAN+rVV10": [0.0, 0.0, 0.0], "optB88-vdW": [0.0, 0.0, -0.1], "RPBE": [-16.2, -14.2, -12.7], "range": [16.2, 14.2, 12.7], "range_without_RPBE": [0.0, 0.1, 0.3]}}}, "in_rev-vdW-DF2": {"apart": {"Si2Cl6*": "Cl to 1 Ir (×2)", "Cl*": "Cl to 2 Ir"}, "along_the_path": {"before": {"eV_against_the_top_on_the_structures_mesh": -0.05, "parting_Si5–Cl7_Å": 2.05, "bonded": "Cl to 1 Ir (×2)"}, "top": {"eV_against_the_top_on_the_structures_mesh": 0.0, "parting_Si5–Cl7_Å": 2.08, "bonded": "Cl to 1 Ir (×3)"}, "after": {"eV_against_the_top_on_the_structures_mesh": -0.89, "parting_Si5–Cl7_Å": 3.12, "bonded": "Cl to 1 Ir (×2); Si to 2 Ir; Cl to 2 Ir"}}, "at_the_top": {"bonds_to_the_slab_Å": {"Cl4–Ir(l)": [2.65], "Cl6–Ir(l)": [2.38], "Cl7–Ir(l)": [2.72]}, "own_bonds_Å": {"Cl1–Si2": 2.04, "Si2–Cl3": 2.04, "Si2–Cl4": 2.08, "Si2–Si5": 2.36, "Si5–Cl6": 2.15, "Si5–Cl7": 2.08, "Si5–Cl8": 2.08}, "bader_charge_e": 0.03, "bader_charges_e": {"Cl1": -0.71, "Si2": 2.13, "Cl3": -0.71, "Cl4": -0.67, "Si5": 1.95, "Cl6": -0.59, "Cl7": -0.68, "Cl8": -0.71}, "work_function_eV": {"the_layer_alone": 5.57, "with_it": 5.11}, "wavenumbers_cm-1": "38i 26 30 47 53 65 72 86 93 107 121 142 164 174 189 212 250 294 397 463 506 533 560 572", "structure_Å": "Cl1 0.00 0.00 7.83; Si2 0.38 -0.14 5.82; Cl3 0.47 -2.12 5.30; Cl4 -1.23 0.78 4.89; Si5 2.43 0.88 5.26; Cl6 2.39 2.96 4.72; Cl7 3.78 -0.40 4.33; Cl8 3.32 1.16 7.12; Ir(l) -0.37 1.35 2.45; Ir(l) 1.68 3.03 2.44; Ir(l) 2.20 0.41 2.26"}}, "notes": ["Si2Cl6* is bound differently on the clean face (no bond to the slab), so the two faces' values are of unlike states.", "Si2Cl6* is taken as it lands from the gas, with no full bond from its Si to the slab. A form with one may be much lower, and may be the one in which it lands on another face.", "In RPBE the reactant lies above the free molecule at this structure, so barriers and rates from that state mean little there."], "doubts": ["Some of these results are doubtful; see the notes after them."], "notes_on_the_results": {"doubts": ["Si2Cl6* moves distant atoms of the slab or the layer by up to 0.67 Å, so its energy may include a change of the face itself.", "The top moves an atom of the slab or the layer by 0.76 Å, so it doesn't simply lie on the face as that was cut."]}, "run_times": ["a search for a fragment's layers with the learned potential PET-MAD (132 atoms): 4,849 s on 16 vCPUs (AMD EPYC).", "anneals by molecular dynamics, and relaxations with a learned potential, and not DFT (126 atoms): 136 s on one shared H100.", "relaxations with a learned potential, and not DFT (126 atoms): 2 s on one shared H100.", "rev-vdW-DF2 relaxation of a slab in our DFT code, 5 runs (126 atoms): 347 to 928 s each on 16 vCPUs (AMD EPYC, Intel Xeon).", "rev-vdW-DF2 single point on a slab in our DFT code, with a search for lower electronic states, 4 runs (126 to 134 atoms): 89 to 617 s each on 16 vCPUs (AMD EPYC).", "a search for a fragment's poses with the learned potential PET-MAD (134 atoms): 977 s on 16 vCPUs (Intel Xeon).", "a search for a step's saddles with the learned potential PET-MAD (134 atoms): 2,719 s on 16 vCPUs (Intel Xeon).", "rev-vdW-DF2 search for a saddle and its ends in our DFT code, with the learned potential PET-MAD choosing the steps (134 atoms): 6,471 s on 16 vCPUs (Intel Xeon).", "r²SCAN+rVV10 single point on a slab in our DFT code, with a search for lower electronic states, 2 runs (126 to 134 atoms): 501 to 618 s each on 16 vCPUs (Intel Xeon).", "optB88-vdW single point on a slab in our DFT code, with a search for lower electronic states, 2 runs (126 to 134 atoms): 72 to 79 s each on 16 vCPUs (AMD EPYC).", "RPBE single point on a slab in our DFT code, with a search for lower electronic states, 2 runs (126 to 134 atoms): 46 to 85 s each on 16 vCPUs (AMD EPYC, Intel Xeon).", "rev-vdW-DF2 force constants of an adsorbate by finite differences in our DFT code, 2 runs (134 atoms): 966 to 1,509 s each on 16 vCPUs (AMD EPYC)."]}